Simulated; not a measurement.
{"formula": "CsCu2I3", "space_group": "Cmcm", "property": "relaxed structure and ground state", "method": {"name": "PBE", "program": "VASP 6.6.1", "in_general": "The crystal is relaxed with density functional theory in VASP, a plane-wave PAW code, using PBE, a GGA functional, with spin. DFT starts from a learned potential's guess (PET-MAD or PET-OMat) where that lies near the starting structure, and from the starting structure too where the guess goes far. A few collinear magnetic orders are tried wherever a moment survives, and the relaxation keeps the starting symmetry unless such an order lowers it. All this is at 0 K, for perfectly ordered crystals, without zero-point energy, spin–orbit coupling, a Hubbard U or long-range dispersion forces. VASP gives the energies, forces and stresses, and our own optimiser moves the atoms and the cell, with the stress corrected for the finite cutoff.", "caveats": ["Spin–orbit coupling, which is left out, may narrow this gap. In our tests on 207 iodides, pooled over methods from PBE and r²SCAN to hybrids and G₀W₀, it took 0.2 eV off the gap in the median, and up to 0.5."]}, "caution": "Some of these results are doubtful; see the notes after them.", "structure": {"cell": {"a": 11.584, "b": 14.664, "c": 5.47}, "sites": [["Cs", "4c", 0, 0.2002, 0.25], ["Cu", "8e", 0.3394, 0, 0], ["I", "4c", 0, 0.6009, 0.25], ["I", "8g", 0.2215, 0.8799, 0.25]], "relaxed_in": "PBE", "starting_structure": "a measured one from the Crystallography Open Database", "before_relaxation": {"space_group": "Cmcm", "cell": {"a": 10.548, "b": 13.172, "c": 6.097}, "sites": [["Cs", "4c", 0, 0.1722, 0.25], ["Cu", "8e", 0.351, 0, 0], ["I", "4c", 0, 0.6204, 0.25], ["I", "8g", 0.217, 0.881, 0.25]]}}, "values": {"volume_Å3_per_atom": 38.71, "density_g_per_cm3": 4.58, "formation_energy_eV_per_atom": -0.633, "band_gap_eV": 2.06, "least_direct_gap_eV": 2.06, "magnetic_order": "none"}, "measured": ["Measured at an unlisted temperature: a = 10.548 Å, b = 13.172 Å and c = 6.097 Å (Jiang et al., RSC Advances, 2023; COD 7246302). The relaxed volume is 9.7% larger. In the measured cell, the relaxed fractional coordinates put the farthest atom 0.37 Å from its measured place."], "notes_on_the_results": {"notes": ["Relaxed CsCu₂I₃: space group Cmcm, 12 atoms in the primitive cell, 38.71 Å³ per atom, 4.58 g/cm³", "Neighbours: Cs has 8 I (4 at 3.93, 2 at 4.00 and 2 at 4.17 Å). Cu has 4 I (2 at 2.62 and 2 at 2.74 Å) and 2 Cu at 2.73 Å [CuI₄ tetrahedron, angles 95 to 117°]. I1 has 4 Cu at 2.74 Å and 2 Cs at 4.00 Å. I2 has 2 Cu at 2.62 Å (63° apart) and 3 Cs (2 at 3.93 and 1 at 4.17 Å).", "DFT ends in this structure from the starting structure. From a learned potential's guess it ends in another form, which isn't clearly lower.", "Formation energy: −0.633 eV per atom, from bcc Cs (space group Im-3m), fcc Cu (space group Fm-3m) and solid I₂ (space group Cmce).", "Magnetism: no moments survive from a start with parallel spins.", "Band gap (PBE): 2.06 eV, direct, at Γ. Spin–orbit coupling, which is left out, may narrow this gap. In our tests on 207 iodides, pooled over methods from PBE and r²SCAN to hybrids and G₀W₀, it took 0.2 eV off the gap in the median, and up to 0.5."]}, "run_times": {"this_calculation": ["VASP, PBE single point, 2 runs (12 atoms, 16 k-points, spin-polarised, light settings): 42 to 44 s each on 16 vCPUs.", "The learned potential PET-OMat, finite-difference Hessian to precondition DFT's relaxation, 6 runs (12 atoms): 8 to 9 s each on 4 vCPUs (Intel Xeon), summing to 52 s.", "VASP, PBE relaxation, 6 runs (12 atoms): from 69 s (8 k-points, 3 steps) to 5.7 min (8 k-points, 14 steps) on 16 vCPUs, summing to 19 min.", "VASP, PBE single point with band energies (12 atoms, 24 k-points, bands at 52 k-points): 2.6 min on 16 vCPUs (AMD EPYC).", "Together these used 6.1 vCPU-hours."]}}